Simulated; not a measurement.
{"formula": "CsRbTcO4", "space_group": "P2_1/m", "property": "altermagnetism and spin splitting", "method": {"name": "r²SCAN", "program": "dft", "known_error": "Its classing of a given order agreed with a second analysis for all 137 antiferromagnets in our tests, so it is as sure as the calculated order and structure."}, "notes": ["These values belong to the calculated collinear order, which may well not be the real one, and another order would have others.", "In the calculated order, spins are opposed in half of the Tc–Tc pairs at 5.23 Å and in half at 5.50 Å. The real crystal's pattern can be another.", "The remaining notes are on the crystal's structure and ground state.", "r²SCAN can choose the wrong magnetic order, or give one to a crystal that really has none."], "caution": "The crystal's structure or ground state is in some doubt; see the notes after the results.", "values": {"is_altermagnet": false, "largest_spin_moment_within_a_sphere_μB": 0.41}, "structure": {"cell": {"a": 5.878, "b": 6.316, "c": 8.353, "beta": 106.58}, "sites": [["Cs", "2e", 0.1492, 0.25, 0.1218], ["Rb", "2e", 0.7971, 0.25, 0.4876], ["Tc", "2e", 0.3962, 0.25, 0.7398], ["O", "2e", 0.318, 0.25, 0.516], ["O", "2e", 0.7082, 0.25, 0.8043], ["O", "4f", 0.2594, 0.0268, 0.7999]], "relaxed_in": "r²SCAN", "starting_structure": "a calculated one from the Alexandria database"}, "ground_state": {"method": "r²SCAN", "program": "dft", "energy_above_hull_meV_per_atom": 25, "magnetic_order": "antiferromagnetic", "kind_of_order_is_decided_in_this_method": false}, "notes_on_the_results": {"notes": ["It isn't an altermagnet, since a translation takes one spin's atoms to the other's, which makes the two spins' bands the same at every k-point. None of the orders that were searched is one.", "The remaining notes are on the crystal's structure and ground state.", "The magnetic order is undecided, since the lowest states are too close to rank with confidence.", "The gap depends on the order: in r²SCAN and on the same k-points, another state, with a net moment of 1.0 μB per formula unit, has a gap that is 0.14 eV narrower.", "Without a U, the gap in r²SCAN of a compound with moments on an open d shell can be several times too narrow."]}}